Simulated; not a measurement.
{"formula": "Y2Zr", "space_group": "I4/mmm", "property": "optical response and colour of a metal", "method": {"name": "r²SCAN", "program": "dft", "known_error": "In our tests on 21 metals, its reflectance near 633 nm missed the measured one by 4 percentage points in the median, but by 19 to 28 in copper, TiN and AuAl₂, and in an earlier test by 38 in VN."}, "notes": ["The spectrum is that of independent particles, without local fields or spin–orbit coupling. The free electrons' damping isn't calculated, but taken as 0.1 eV. The transitions between bands are smeared by 0.1 eV, and their lifetimes, which would smooth peaks and dips, are left out.", "A reflectance is a flat surface's at normal incidence, and the colour is that of its mirror reflection in daylight. They and ε are means over polarisations. The film is free-standing and has that mean ε, and the sunlight is AM1.5G. The sphere is far smaller than the wavelength, and a value for a range is a mean over photon energy.", "These are the figures of the magnetic order that is given, and can change much with that order. The plasma energy and colour can be far off if the moments are false.", "The lowest plasmon is taken as the first energy at which ε₁ rises through zero with an ε₂ under 2, or under 5 if that zero is sharp. The strongest peak of energy loss can lie far higher. Over 8 eV ε₁ often grazes zero, so the plasmon can be many eV wide, and another zero could have counted. Its energy hasn't been tested against measurement.", "The remaining notes are on the crystal's structure and ground state.", "r²SCAN can give a metal moments that are too large, or that the real one lacks, and can choose the wrong order."], "caution": "The crystal's structure or ground state is in some doubt; see the notes after the results.", "values": {"unscreened_plasma_energy_of_free_electrons_eV": 2.19, "polarisation_of_plasmon_and_onset": "none, as they are those of the mean ε", "lowest_plasmon_eV": 13.26, "interband_onset_eV": null, "reflectance_percent": {"450 nm": 51, "550 nm": 55, "633 nm": 56, "650 nm": 57}, "permittivity_at_633_nm": {"ε1": -4.1, "ε2": 17}, "interband_ε2": {"0.5 eV": 76, "0.75 eV": 66, "1 eV": 39, "1.25 eV": 29, "1.5 eV": 23, "2 eV": 17, "3 eV": 10, "5 eV": 4.8}, "plasmonic_quality_−ε1/ε2_at_633_nm": 0.24, "colour_CIELAB": {"L*": 79, "a*": 0, "b*": 4, "C*": 4}, "sunlight_absorbed_by_an_opaque_piece_percent": 40, "daylight_through_a_10_nm_film_percent": 29, "width_of_hyperbolic_range_eV": null, "absorption_of_a_small_sphere_in_water_um2_per_um3": {"400 to 700 nm": 20, "700 to 1350 nm": 5.6}, "mean_interband_ε2_from_800_to_2500_nm": 45}, "structure": {"cell": {"a": 3.46, "c": 14.943}, "sites": [["Y", "4e", 0, 0, 0.346], ["Zr", "2a", 0, 0, 0]], "relaxed_in": "r²SCAN", "starting_structure": "a calculated one from the Alexandria database"}, "ground_state": {"method": "r²SCAN", "program": "dft", "energy_above_hull_meV_per_atom": 130, "magnetic_order": "antiferromagnetic"}, "notes_on_the_results": {"notes": ["The mean ε₁ first rises through zero at 0.26 eV, but with an ε₂ of 119 that is too damped to count as a plasmon. The lowest zero that is sharp, or has little loss, is the plasmon at 13.26 eV. By axis, the lowest plasmons are: 7.05 eV (a zero at 0.28 eV is too damped) across c and none under 8 eV (a zero at 0.21 eV is too damped) along c.", "The mean ε₂ of the transitions between bands is already over 1 at 0.3 eV, the lowest energy that is looked at, so no onset is given. A clear window, in which it stays under 1 just above the plasmon, is looked for only where the plasmon lies under 5 eV.", "The absorption of a small sphere of it in water has no strong, clear peak between 0.5 and 5 eV, but rises to 102 μm² per μm³ by 5 eV. The sphere's plasmon needs ε₁ near −3.5 and a small ε₂.", "From 0.44 eV to 0.82 eV, ε₁ is negative for one polarisation and positive for another, and that is the widest of several such stretches. But to count as hyperbolic it has to be larger in size than ε₂ in both, and no such range is 0.05 eV wide. Within that stretch it comes nearest at 0.67 eV, where ε is 14 + 74i across c and −15 + 67i along c.", "The order of its spins splits polarisations that the structure makes alike, so its contrast between polarisations and any hyperbolic range may owe something to that order, and aren't given as values.", "The remaining notes are on the crystal's structure and ground state.", "Another structure of this formula, one built by analogy with a form of Sc₂Zr, in space group C2/m, lies 35 meV per atom below the crystal."]}, "run_times": {"this_property": ["r²SCAN single point with independent-particle optics (6 atoms, 1,600 k-points, 800-point k-mesh for the optics, 115 bands, k·p interpolation between the k-points, spin-polarised): 2.2 min on 16 vCPUs (Intel Xeon)."]}}